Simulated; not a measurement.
{"formula": "C8H8N2Br2", "space_group": "C2/m", "property": "orbital make-up of the electronic states", "method": {"name": "r²SCAN+rVV10, with Löwdin's projections of the states", "program": "our DFT code", "known_error": "In our tests on 61 crystals, our DFT code and VASP agreed within 0.05 eV on a centre and 1 point on a share nine times in ten, but another choice of orbitals often changes a share by 10 to 60% of itself, and typically moves a centre by 0.1 eV, or by 0.3 for an early metal's d and 0.7 for a metal's p."}, "notes": ["Our DFT code projects the states on free atoms' orbitals, made orthogonal by Löwdin's method, and our own script averages over energy, so counts and shares are approximate.", "A shell's centre is the mean energy of the middle 80% of its filled states, over all its element's atoms, and its marks are the means around their 10% and 90% points. Its count includes its share of the bonds, so a formally empty shell has one too.", "What a shell has below the lowest energy that is counted, as in the 2s bands of N, O and F, is left out, so its count can be short.", "Energies are from the valence-band top, and states are counted down to −12 eV. A shell may have gaps between its marks, so its centre is a mean and needn't be a level. Weight in a distant band can pull a mark far out, and the centre too.", "The shares of the highest filled and the lowest empty state are means over any states that are degenerate with them. Those within 0.3 eV can differ, since a flatter band nearby can outweigh that state.", "The rest of the states lies in shells that aren't named, such as most elements' outer s, or in no orbital, as between the atoms.", "These states are calculated without spin–orbit coupling, which would split Br 4p.", "The remaining notes are on the crystal's structure and ground state.", "In a crystal of molecules, the gap in r²SCAN+rVV10 was typically 35 to 45% narrower than by G₀W₀ in our tests."], "structure": {"cell": {"a": 11.804, "b": 6.684, "c": 6.339, "beta": 111.48}, "sites": [["C", "4i", 0.1083, 0, 0.21], ["C", "4i", 0.2133, 0, 0.1416], ["C", "8j", 0.0314, 0.189, 0.1291], ["H", "8j", 0.0358, 0.1929, 0.7898], ["H", "8j", 0.0883, 0.3219, 0.1817], ["N", "4i", 0.294, 0, 0.0798], ["Br", "4i", 0.1774, 0, 0.5477]], "relaxed_in": "r²SCAN+rVV10", "starting_structure": "a measured one from the Crystallography Open Database"}, "values": {"filled_shells": {"C 2p": {"electrons_per_atom": 2.8, "centre_eV": -4.25, "lower_mark_eV": -8.9, "upper_mark_eV": -1.6}, "H 1s": {"electrons_per_atom": 0.7, "centre_eV": -4.42, "lower_mark_eV": -9.7, "upper_mark_eV": -1.9}, "N 2p": {"electrons_per_atom": 3.5, "centre_eV": -2.43, "lower_mark_eV": -3.7, "upper_mark_eV": -1.4}, "Br 4p": {"electrons_per_atom": 5.0, "centre_eV": -1.1, "lower_mark_eV": -4.5, "upper_mark_eV": -0.1}}, "shares_within_0.3_eV_of_the_valence_band_top_percent": {"Br 4p": 87, "C 2p": 9, "N 2p": 2, "H 1s": 1, "the rest": 1}, "shares_within_0.3_eV_of_the_conduction_band_bottom_percent": {"C 2p": 37, "Br 4p": 32, "N 2p": 15, "H 1s": 4, "the rest": 12}, "shares_of_the_highest_filled_state_percent": {"Br 4p": 87, "C 2p": 9, "N 2p": 3, "H 1s": 1, "the rest": 1}, "shares_of_the_lowest_empty_state_percent": {"C 2p": 37, "Br 4p": 32, "N 2p": 14, "H 1s": 4, "the rest": 12}}, "ground_state": {"method": "r²SCAN+rVV10", "program": "our DFT code", "energy_above_hull_meV_per_atom": 378, "magnetic_order": "none"}, "notes_on_the_results": {"notes": ["The remaining notes are on the crystal's structure and ground state.", "Its volume ends 5% smaller than in the measured structure from which it began. The calculation leaves out thermal and zero-point expansion."]}, "run_times": {"this_property": ["Our DFT code, r²SCAN+rVV10 single point with density of states (20 atoms, 5×5×5 k-mesh, 10×10×10 k-mesh for the density of states): 25 s on 16 vCPUs (AMD EPYC)."]}}